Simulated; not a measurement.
{"formula": "DyFe2SiC", "space_group": "Cmcm", "property": "surface energy and work function", "of": {"face": "(1 1 2)", "termination": "Fe, with Si at 0.11 Å beneath it as cut"}, "method": {"name": "r²SCAN on a slab", "program": "our DFT code", "known_error": "In our r²SCAN tests on four faces of Fe and Ni, work functions were 0.25 to 1.0 eV too low, and Fe's mean surface energy matched measurement; other magnets' are untested."}, "notes": ["The slab was started in the crystal's magnetic order, and no other was tried at the face.", "The surface stress is rough: in our test on one face of a metal, it went from 0.8 to 1.9 N/m with the mesh and the thickness.", "The moments are sizes, for each element's outermost atoms, however deep those lie. Each is within a sphere whose radius is about 0.4 of its atom's shortest bond, so a change in that bond at the face changes the value by that alone.", "The slab is bare and stoichiometric. A learned potential (PET-OMat) chose its cut and starting positions, from which r²SCAN relaxed it. A reconstruction may have been missed, and no other thickness was tried.", "The remaining notes are on the crystal's structure and ground state.", "Dy is calculated as trivalent, with its 4f electrons held in the core, so their moment and levels are left out. Its PAW file is pslibrary's, regenerated with an added f projector that was set by agreement with VASP.", "r²SCAN can give a metal moments that are too large, or that the real one lacks, and can choose the wrong order."], "values": {"surface_energy_J_per_m2": 1.79, "work_function_eV": 3.99, "tensile_surface_stress_averaged_over_directions_N_per_m": 0.9, "outer_atoms_move_out_from_slab_middle_A": {"Fe": -0.14}, "moment_within_spheres_of_topmost_atoms_μB": {"Fe": 2.11}, "their_moment_within_spheres_in_the_crystal_μB": {"Fe": 1.83}}, "structure": {"cell": {"a": 3.596, "b": 10.654, "c": 7.045}, "sites": [["Dy", "4c", 0, 0.4579, 0.25], ["Fe", "8f", 0, 0.1665, 0.0549], ["Si", "4c", 0, 0.7333, 0.25], ["C", "4a", 0, 0, 0]], "relaxed_in": "r²SCAN", "starting_structure": "a calculated one from the Materials Project", "slab": {"atoms": 100, "thickness_A": 12.2, "surface_cell": {"a": 10.07, "b": 11.24, "gamma": 76.8}}}, "ground_state": {"method": "r²SCAN", "program": "our DFT code", "energy_above_hull_meV_per_atom": 0, "magnetic_order_without_4f_moments": "antiferromagnetic"}, "notes_on_the_results": {"notes": ["The cut breaks 14.5 Dy–Fe (3.10 to 3.17 Å), 10.9 Fe–Si (2.37 to 2.40 Å), 7.3 Dy–C (2.56 Å), 7.3 Dy–Dy (3.60 to 3.64 Å), 7.3 Fe–Fe (2.65 to 2.75 Å) and 3.6 Dy–Si (2.99 Å) bonds per nm², for the two new faces together."]}, "run_times": {"this_property": ["The learned potential PET-OMat, first guess at the structure, which DFT may not use (20 atoms): 9 s on 4 vCPUs (AMD EPYC).", "The learned potential PET-OMat, screening and relaxations of candidate slabs, 4 runs: from 47 s (at most 96 atoms, 1 face) to 2.6 min (at most 96 atoms, 8 faces) on 16 vCPUs, summing to 7.5 min.", "Our DFT code, r²SCAN relaxation in a fixed cell, 3 runs (spin-polarised, cell with vacuum): from 4.7 min (60 atoms, 24 k-points, 5 steps) to 11 min (100 atoms, 16 k-points, 5 steps) on 16 vCPUs (Intel Xeon), summing to 21 min.", "Our DFT code, r²SCAN single point, 6 runs (spin-polarised): from 79 s (20 atoms, 960 k-points) to 14 min (100 atoms, 30 k-points, cell with vacuum) on 16 vCPUs (Intel Xeon), summing to 31 min.", "Together these used 16 vCPU-hours.", "These runs were for 3 cuts of its faces together."]}}